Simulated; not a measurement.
{"formula": "Rb3Sb2Br9", "space_group": "P-3m1", "property": "relaxed structure and ground state", "method": {"name": "PBEsol", "program": "VASP 6.6.1", "in_general": "The crystal is relaxed with density functional theory in VASP, a plane-wave PAW code, using PBEsol, a GGA functional, with spin. DFT starts from a learned potential's guess (PET-MAD or PET-OMat) where that lies near the starting structure, and from the starting structure too where the guess goes far. A few collinear magnetic orders are tried wherever a moment survives, and the relaxation keeps the starting symmetry unless such an order lowers it. All this is at 0 K, for perfectly ordered crystals, without zero-point energy, spin–orbit coupling, a Hubbard U or long-range dispersion forces. VASP gives the energies, forces and stresses, and our own optimiser moves the atoms and the cell, with the stress corrected for the finite cutoff."}, "structure": {"cell": {"a": 7.759, "c": 9.589}, "sites": [["Rb", "1a", 0, 0, 0], ["Rb", "2d", "1/3", "2/3", 0.3393], ["Sb", "2d", "1/3", "2/3", 0.8102], ["Br", "3e", 0.5, 0, 0], ["Br", "6i", 0.1669, 0.8331, 0.659]], "relaxed_in": "PBEsol", "starting_structure": "a calculated one from the Materials Project", "before_relaxation": {"space_group": "P-3m1", "cell": {"a": 7.853, "c": 9.705}, "sites": [["Rb", "1a", 0, 0, 0], ["Rb", "2d", "1/3", "2/3", 0.3326], ["Sb", "2d", "1/3", "2/3", 0.8093], ["Br", "3e", 0.5, 0, 0], ["Br", "6i", 0.1687, 0.8313, 0.6597]]}}, "values": {"volume_Å3_per_atom": 35.71, "density_g_per_cm3": 4.05, "formation_energy_eV_per_atom": -1.13, "band_gap_eV": 1.7, "least_direct_gap_eV": 1.7, "magnetic_order": "none"}, "notes_on_the_results": {"notes": ["Relaxed Rb₃Sb₂Br₉: space group P-3m1, 14 atoms in the primitive cell, 35.71 Å³ per atom, 4.05 g/cm³", "Neighbours: Rb1 has 12 Br (6 at 3.88 and 6 at 3.96 Å) [RbBr₁₂ cuboctahedron]. Rb2 has 12 Br (3 at 3.80, 6 at 3.88 and 3 at 3.95 Å) [RbBr₁₂ cuboctahedron]. Sb has 6 Br (3 at 2.67 and 3 at 2.89 Å) [SbBr₆ octahedron, angles 84 to 93°]. Br1 has 2 Sb at 2.89 Å (180° apart) and 4 Rb (2 at 3.88 and 2 at 3.95 Å). Br2 has 1 Sb at 2.67 Å and 4 Rb (1 at 3.80, 2 at 3.88 and 1 at 3.96 Å).", "Formation energy: −1.130 eV per atom, from bcc Rb (space group Im-3m), rhombohedral Sb (space group R-3m) and solid Br₂ (space group Cmce).", "Magnetism: no moments survive from a start with parallel spins.", "Band gap (PBEsol): 1.70 eV, direct, at Γ."]}, "run_times": {"this_calculation": ["VASP, PBEsol single point (14 atoms, 18 k-points, spin-polarised, light settings): 74 s on 16 vCPUs (AMD EPYC).", "The learned potential PET-OMat, finite-difference Hessian to precondition DFT's relaxation, 2 runs (14 atoms): 10 to 11 s each on 4 vCPUs (AMD EPYC).", "VASP, PBEsol relaxation, 2 runs (14 atoms): 3.6 min (4×4×4 k-mesh, 3 steps) and 5.6 min (18 k-points, 9 steps) on 16 vCPUs (AMD EPYC).", "VASP, PBEsol single point with band energies (14 atoms, 18 k-points, bands at 71 k-points): 5.5 min on 16 vCPUs (AMD EPYC).", "Together these used 4.3 vCPU-hours."]}}